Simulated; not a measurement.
{"material": "amorphous Pr₀.₇Al₀.₃O₁.₅ on 4H-SiC", "family": "amorphous insulators on GaN and silicon carbide", "design": {"channel": "4H-SiC", "host": "Pr", "guest": "Al", "share": 0.3, "nitrogen": 0}, "what": "one periodic stack of amorphous Pr₀.₇Al₀.₃O₁.₅ and 4H-SiC(0001), with two interfaces", "formula": "Al12Pr28C120H24O72Si120", "method": "Quenched from the melt with the learned potential PET-MAD, and partly relaxed in r²SCAN (our DFT code) with the channel's inner planes held. The barriers use this stack's line-up, HSE06 edges for the channel, and dielectric-dependent PBE0 edges for the vibrating glass. The channel is two mirrored halves, whose backs are capped with hydrogen and face each other across a gap.", "check_against_measurements": {"summary": "Barriers for holes were compared with 18 photoemission values from three groups, mostly of simple oxides on GaN. A change of insulator within one group's values was 0.63 eV off, against 1.03 eV for predicting no change, but among the metal oxides alone it was hardly better than predicting no change. Barriers for electrons failed the same check (1.6 eV off, no better than no change), and oxynitrides, the interface's own dipole and the other properties are unchecked.", "properties": {"barrier for holes": {"bar": "missed, with an error in a change of 0.63 eV, where 0.5 was allowed and predicting no change gives 1.03", "least_change_taken_as_resolved": "0.65 eV"}}, "failed": {"barrier for electrons": "an error in a change of 1.63 eV, against a bar of 0.50 and 1.60 for predicting no change"}}, "known_limit": "Against 12 measured cases on GaN and SiC, ten of this method's conduction edges were within about 0.8 eV, as often high as low. MgO's was about 3 eV too low, and that of an oxide of Al and Ti 1.5 eV too high. So a change in the barrier for electrons between insulators was no better than predicting none. Where our DFT code holds a lanthanide's 4f shell in the core, it uses pslibrary's PAW files with an added f projector. That projector was set by agreement with VASP, so a repeat in VASP isn't wholly independent.", "caveats": ["The learned potential treated Pr as La. DFT has Pr with its 4f shell in the core, so the edges leave out any 4f levels.", "By our own rule, a cell is partly crystallised if its cations' strongest Bragg peak is over half a perfect crystal's. Glassy ones have 0.15 to 0.4 of it, and some lie between.", "The hybrid's gaps of these glasses can miss those of real films by about 2 eV either way. Silica's is 9.9 eV against a measured 8.9 (Afanas'ev and Stesmans, 2000), and MgO's barriers on GaN are 2.3 eV for holes and 0.1 for electrons, against a measured 1.2 and 2.8 (Supardan and colleagues, 2019)."], "quench_ps": 13.8, "partly_crystallised": false, "strongest_bragg_peak_of_the_cations": 0.251, "barriers_ev": {"electrons": -0.18, "holes": 2.389}, "r2scan_gap_at_one_k_point_ev": 2.599, "largest_force_left_ev_angstrom": 0.131, "structure_from_learned_potential": {"lattice_angstrom": [[9.228, 5.328, 0.0], [-9.228, 5.328, 0.0], [0.0, 0.0, 46.593]], "sites_fractional": [["Si", 0.0055, 0.5026, 0.5882], ["Si", 0.1729, 0.8335, 0.5885], ["Si", 0.0016, 0.0035, 0.5898], ["Si", 0.166, 0.3361, 0.5889], ["Si", 0.3359, 0.6665, 0.5856], ["Si", 0.3333, 0.166, 0.5879], ["Si", 0.4983, 0.4992, 0.5891], ["Si", 0.6702, 0.8346, 0.5881], ["Si", 0.5027, 0.0001, 0.586], ["Si", 0.6578, 0.3257, 0.5872], ["Si", 0.8339, 0.6647, 0.5898], ["Si", 0.8337, 0.1725, 0.5887], ["C", 0.1691, 0.6674, 0.5739], ["C", 0.3356, 0.0007, 0.5743], ["C", 0.1665, 0.1682, 0.5754], ["C", 0.3335, 0.4989, 0.5744], ["C", 0.5037, 0.8335, 0.5736], ["C", 0.4972, 0.3341, 0.5742], ["C", 0.6681, 0.6665, 0.5758], ["C", 0.835, 0.003, 0.5758], ["C", 0.6669, 0.1659, 0.5735], ["C", 0.8324, 0.4972, 0.5762], ["C", 0.0018, 0.8338, 0.5764], ["C", 0.001, 0.3352, 0.5746], ["Si", 0.1667, 0.6666, 0.5337], ["Si", 0.3335, 0.0002, 0.5339], ["Si", 0.1663, 0.1669, 0.5346], ["Si", 0.3331, 0.4991, 0.534], ["Si", 0.501, 0.8334, 0.5335], ["Si", 0.4992, 0.3336, 0.534], ["Si", 0.6669, 0.6664, 0.5346], ["Si", 0.8337, 0.0006, 0.5346], ["Si", 0.6669, 0.1666, 0.5336], ["Si", 0.8332, 0.4996, 0.5347], ["Si", 0.0001, 0.8335, 0.535], ["Si", 0.0002, 0.3336, 0.5342], ["C", 0.1667, 0.5, 0.5207], ["C", 0.3333, 0.8333, 0.5207], ["C", 0.1667, 1.0, 0.5207], ["C", 0.3333, 0.3333, 0.5207], ["C", 0.5, 0.6667, 0.5207], ["C", 0.5, 0.1667, 0.5207], ["C", 0.6667, 0.5, 0.5207], ["C", 0.8333, 0.8333, 0.5207], ["C", 0.6667, 1.0, 0.5207], ["C", 0.8333, 0.3333, 0.5207], ["C", 0.0, 0.6667, 0.5207], ["C", 0.0, 0.1667, 0.5207], ["Si", 0.1667, 0.5, 0.4801], ["Si", 0.3333, 0.8333, 0.4801], ["Si", 0.1667, 1.0, 0.4801], ["Si", 0.3333, 0.3333, 0.4801], ["Si", 0.5, 0.6667, 0.4801], ["Si", 0.5, 0.1667, 0.4801], ["Si", 0.6667, 0.5, 0.4801], ["Si", 0.8333, 0.8333, 0.4801], ["Si", 0.6667, 1.0, 0.4801], ["Si", 0.8333, 0.3333, 0.4801], ["Si", 0.0, 0.6667, 0.4801], ["Si", 0.0, 0.1667, 0.4801], ["C", 0.1667, 0.6667, 0.4665], ["C", 0.3333, 0.0, 0.4665], ["C", 0.1667, 0.1667, 0.4665], ["C", 0.3333, 0.5, 0.4665], ["C", 0.5, 0.8333, 0.4665], ["C", 0.5, 0.3333, 0.4665], ["C", 0.6667, 0.6667, 0.4665], ["C", 0.8333, 0.0, 0.4665], ["C", 0.6667, 0.1667, 0.4665], ["C", 0.8333, 0.5, 0.4665], ["C", 0.0, 0.8333, 0.4665], ["C", 0.0, 0.3333, 0.4665], ["Si", 0.1667, 0.6667, 0.426], ["Si", 0.3333, 0.0, 0.426], ["Si", 0.1667, 0.1667, 0.426], ["Si", 0.3333, 0.5, 0.426], ["Si", 0.5, 0.8333, 0.426], ["Si", 0.5, 0.3333, 0.426], ["Si", 0.6667, 0.6667, 0.426], ["Si", 0.8333, 0.0, 0.426], ["Si", 0.6667, 0.1667, 0.426], ["Si", 0.8333, 0.5, 0.426], ["Si", 0.0, 0.8333, 0.426], ["Si", 0.0, 0.3333, 0.426], ["C", 1.0, 0.5, 0.4126], ["C", 0.1667, 0.8333, 0.4126], ["C", 0.0, 0.0, 0.4126], ["C", 0.1667, 0.3333, 0.4126], ["C", 0.3333, 0.6667, 0.4126], ["C", 0.3333, 0.1667, 0.4126], ["C", 0.5, 0.5, 0.4126], ["C", 0.6667, 0.8333, 0.4126], ["C", 0.5, 1.0, 0.4126], ["C", 0.6667, 0.3333, 0.4126], ["C", 0.8333, 0.6667, 0.4126], ["C", 0.8333, 0.1667, 0.4126], ["Si", 1.0, 0.5, 0.372], ["Si", 0.1667, 0.8333, 0.372], ["Si", 0.0, 0.0, 0.372], ["Si", 0.1667, 0.3333, 0.372], ["Si", 0.3333, 0.6667, 0.372], ["Si", 0.3333, 0.1667, 0.372], ["Si", 0.5, 0.5, 0.372], ["Si", 0.6667, 0.8333, 0.372], ["Si", 0.5, 1.0, 0.372], ["Si", 0.6667, 0.3333, 0.372], ["Si", 0.8333, 0.6667, 0.372], ["Si", 0.8333, 0.1667, 0.372], ["C", 0.1667, 0.6667, 0.3585], ["C", 0.3333, 0.0, 0.3585], ["C", 0.1667, 0.1667, 0.3585], ["C", 0.3333, 0.5, 0.3585], ["C", 0.5, 0.8333, 0.3585], ["C", 0.5, 0.3333, 0.3585], ["C", 0.6667, 0.6667, 0.3585], ["C", 0.8333, 0.0, 0.3585], ["C", 0.6667, 0.1667, 0.3585], ["C", 0.8333, 0.5, 0.3585], ["C", 0.0, 0.8333, 0.3585], ["C", 0.0, 0.3333, 0.3585], ["H", 0.1667, 0.6667, 0.3355], ["H", 0.3333, 0.0, 0.3355], ["H", 0.1667, 0.1667, 0.3355], ["H", 0.3333, 0.5, 0.3355], ["H", 0.5, 0.8333, 0.3355], ["H", 0.5, 0.3333, 0.3355], ["H", 0.6667, 0.6667, 0.3355], ["H", 0.8333, 0.0, 0.3355], ["H", 0.6667, 0.1667, 0.3355], ["H", 0.8333, 0.5, 0.3355], ["H", 0.0, 0.8333, 0.3355], ["H", 0.0, 0.3333, 0.3355], ["Si", 0.9958, 0.5003, 0.0007], ["Si", 0.1678, 0.8356, 0.9998], ["Si", 0.9996, 0.0005, 0.9998], ["Si", 0.159, 0.3302, 0.0003], ["Si", 0.3319, 0.6635, 0.9968], ["Si", 0.3333, 0.1719, 0.0002], ["Si", 0.5069, 0.5034, 0.0003], ["Si", 0.6664, 0.8337, 0.9986], ["Si", 0.4962, 0.9969, 0.9989], ["Si", 0.6627, 0.3312, 0.0008], ["Si", 0.8342, 0.6702, 0.0031], ["Si", 0.8289, 0.1676, 0.9994], ["C", 0.1675, 0.6678, 0.0123], ["C", 0.3327, 0.0022, 0.0127], ["C", 0.1643, 0.1664, 0.0134], ["C", 0.3327, 0.4982, 0.0118], ["C", 0.4974, 0.8307, 0.012], ["C", 0.4999, 0.3347, 0.0141], ["C", 0.6676, 0.6705, 0.0143], ["C", 0.8332, 0.0021, 0.0122], ["C", 0.6629, 0.1643, 0.0132], ["C", 0.8291, 0.4994, 0.0142], ["C", 0.0029, 0.8367, 0.0142], ["C", 0.9952, 0.3329, 0.0137], ["Si", 0.1676, 0.6673, 0.0535], ["Si", 0.3333, 0.0002, 0.0537], ["Si", 0.1662, 0.1665, 0.0541], ["Si", 0.3333, 0.5002, 0.0533], ["Si", 0.4991, 0.8324, 0.0532], ["Si", 0.4999, 0.3335, 0.0544], ["Si", 0.6663, 0.6675, 0.0545], ["Si", 0.8332, 0.0005, 0.0536], ["Si", 0.666, 0.1659, 0.054], ["Si", 0.8324, 0.4995, 0.0545], ["Si", 0.0012, 0.8346, 0.0546], ["Si", 0.9989, 0.3329, 0.0542], ["C", 0.1667, 0.5, 0.0674], ["C", 0.3333, 0.8333, 0.0674], ["C", 0.1667, 1.0, 0.0674], ["C", 0.3333, 0.3333, 0.0674], ["C", 0.5, 0.6667, 0.0674], ["C", 0.5, 0.1667, 0.0674], ["C", 0.6667, 0.5, 0.0674], ["C", 0.8333, 0.8333, 0.0674], ["C", 0.6667, 1.0, 0.0674], ["C", 0.8333, 0.3333, 0.0674], ["C", 0.0, 0.6667, 0.0674], ["C", 0.0, 0.1667, 0.0674], ["Si", 0.1667, 0.5, 0.1081], ["Si", 0.3333, 0.8333, 0.1081], ["Si", 0.1667, 1.0, 0.1081], ["Si", 0.3333, 0.3333, 0.1081], ["Si", 0.5, 0.6667, 0.1081], ["Si", 0.5, 0.1667, 0.1081], ["Si", 0.6667, 0.5, 0.1081], ["Si", 0.8333, 0.8333, 0.1081], ["Si", 0.6667, 1.0, 0.1081], ["Si", 0.8333, 0.3333, 0.1081], ["Si", 0.0, 0.6667, 0.1081], ["Si", 0.0, 0.1667, 0.1081], ["C", 0.1667, 0.6667, 0.1216], ["C", 0.3333, 0.0, 0.1216], ["C", 0.1667, 0.1667, 0.1216], ["C", 0.3333, 0.5, 0.1216], ["C", 0.5, 0.8333, 0.1216], ["C", 0.5, 0.3333, 0.1216], ["C", 0.6667, 0.6667, 0.1216], ["C", 0.8333, 0.0, 0.1216], ["C", 0.6667, 0.1667, 0.1216], ["C", 0.8333, 0.5, 0.1216], ["C", 0.0, 0.8333, 0.1216], ["C", 0.0, 0.3333, 0.1216], ["Si", 0.1667, 0.6667, 0.1621], ["Si", 0.3333, 0.0, 0.1621], ["Si", 0.1667, 0.1667, 0.1621], ["Si", 0.3333, 0.5, 0.1621], ["Si", 0.5, 0.8333, 0.1621], ["Si", 0.5, 0.3333, 0.1621], ["Si", 0.6667, 0.6667, 0.1621], ["Si", 0.8333, 0.0, 0.1621], ["Si", 0.6667, 0.1667, 0.1621], ["Si", 0.8333, 0.5, 0.1621], ["Si", 0.0, 0.8333, 0.1621], ["Si", 0.0, 0.3333, 0.1621], ["C", 1.0, 0.5, 0.1755], ["C", 0.1667, 0.8333, 0.1755], ["C", 0.0, 0.0, 0.1755], ["C", 0.1667, 0.3333, 0.1755], ["C", 0.3333, 0.6667, 0.1755], ["C", 0.3333, 0.1667, 0.1755], ["C", 0.5, 0.5, 0.1755], ["C", 0.6667, 0.8333, 0.1755], ["C", 0.5, 1.0, 0.1755], ["C", 0.6667, 0.3333, 0.1755], ["C", 0.8333, 0.6667, 0.1755], ["C", 0.8333, 0.1667, 0.1755], ["Si", 1.0, 0.5, 0.2162], ["Si", 0.1667, 0.8333, 0.2162], ["Si", 0.0, 0.0, 0.2162], ["Si", 0.1667, 0.3333, 0.2162], ["Si", 0.3333, 0.6667, 0.2162], ["Si", 0.3333, 0.1667, 0.2162], ["Si", 0.5, 0.5, 0.2162], ["Si", 0.6667, 0.8333, 0.2162], ["Si", 0.5, 1.0, 0.2162], ["Si", 0.6667, 0.3333, 0.2162], ["Si", 0.8333, 0.6667, 0.2162], ["Si", 0.8333, 0.1667, 0.2162], ["C", 0.1667, 0.6667, 0.2297], ["C", 0.3333, 0.0, 0.2297], ["C", 0.1667, 0.1667, 0.2297], ["C", 0.3333, 0.5, 0.2297], ["C", 0.5, 0.8333, 0.2297], ["C", 0.5, 0.3333, 0.2297], ["C", 0.6667, 0.6667, 0.2297], ["C", 0.8333, 0.0, 0.2297], ["C", 0.6667, 0.1667, 0.2297], ["C", 0.8333, 0.5, 0.2297], ["C", 0.0, 0.8333, 0.2297], ["C", 0.0, 0.3333, 0.2297], ["H", 0.1667, 0.6667, 0.2527], ["H", 0.3333, 0.0, 0.2527], ["H", 0.1667, 0.1667, 0.2527], ["H", 0.3333, 0.5, 0.2527], ["H", 0.5, 0.8333, 0.2527], ["H", 0.5, 0.3333, 0.2527], ["H", 0.6667, 0.6667, 0.2527], ["H", 0.8333, 0.0, 0.2527], ["H", 0.6667, 0.1667, 0.2527], ["H", 0.8333, 0.5, 0.2527], ["H", 0.0, 0.8333, 0.2527], ["H", 0.0, 0.3333, 0.2527], ["O", 0.8151, 0.0632, 0.7145], ["Pr", 0.923, 0.7475, 0.8604], ["O", 0.8323, 0.1902, 0.6234], ["Pr", 0.8155, 0.414, 0.6512], ["O", 0.4594, 0.8057, 0.6724], ["Pr", 0.886, 0.0926, 0.6624], ["O", 0.2458, 0.1356, 0.809], ["O", 0.978, 0.6647, 0.7421], ["O", 0.3378, 0.1882, 0.9652], ["O", 0.1763, 0.1333, 0.912], ["O", 0.4028, 0.4186, 0.8527], ["O", 0.8473, 0.8705, 0.6809], ["Pr", 0.3553, 0.7695, 0.7255], ["O", 0.9645, 0.7493, 0.9158], ["O", 0.1883, 0.8307, 0.6232], ["O", 0.1588, 0.8417, 0.9632], ["Pr", 0.4123, 0.4924, 0.7456], ["Pr", 0.3045, 0.3045, 0.6559], ["O", 0.4805, 0.3262, 0.9049], ["O", 0.1008, 0.2344, 0.6902], ["O", 0.3255, 0.6527, 0.9613], ["Pr", 0.6647, 0.4154, 0.7202], ["O", 0.1209, 0.4121, 0.8207], ["O", 0.1649, 0.4285, 0.9033], ["O", 0.9999, 0.0097, 0.6252], ["Pr", 0.0466, 0.8559, 0.6554], ["O", 0.6126, 0.602, 0.7126], ["O", 0.2082, 0.5607, 0.7623], ["Al", 0.81, 0.0308, 0.8611], ["O", 0.7099, 0.5322, 0.8779], ["O", 0.4704, 0.1801, 0.8458], ["O", 0.2465, 0.071, 0.6778], ["O", 0.6302, 0.2968, 0.6215], ["Pr", 0.3121, 0.5922, 0.8677], ["Pr", 0.2042, 0.5826, 0.6612], ["Al", 0.4365, 0.0871, 0.7504], ["O", 0.4898, 0.9953, 0.9638], ["O", 0.1364, 0.3132, 0.9655], ["O", 0.8318, 0.6583, 0.6254], ["Pr", 0.1707, 0.1033, 0.7218], ["O", 0.2816, 0.5357, 0.7062], ["Al", 0.9979, 0.6344, 0.7055], ["Pr", 0.9816, 0.1539, 0.9274], ["O", 0.4978, 0.6017, 0.9001], ["O", 0.9604, 0.0184, 0.8461], ["O", 0.0218, 0.5138, 0.6234], ["O", 0.175, 0.9163, 0.859], ["Pr", 0.6072, 0.7827, 0.8061], ["O", 0.4032, 0.5174, 0.7951], ["Pr", 0.8536, 0.5608, 0.7942], ["Pr", 0.4703, 0.3389, 0.8091], ["Pr", 0.2235, 0.1522, 0.8641], ["O", 0.7089, 0.2018, 0.6813], ["O", 0.7957, 0.9942, 0.8985], ["Pr", 0.117, 0.5996, 0.9284], ["O", 0.5118, 0.0316, 0.7226], ["O", 0.4922, 0.4979, 0.6243], ["O", 0.6419, 0.9116, 0.8454], ["Al", 0.6974, 0.1287, 0.7154], ["O", 0.1642, 0.7552, 0.6903], ["O", 0.1673, 0.3482, 0.6241], ["O", 0.8541, 0.6156, 0.6844], ["O", 0.6586, 0.323, 0.9652], ["Al", 0.7207, 0.1662, 0.7792], ["O", 0.9972, 0.9323, 0.7565], ["O", 0.6349, 0.4728, 0.7679], ["O", 0.6597, 0.8345, 0.6244], ["O", 0.9825, 0.468, 0.695], ["O", 0.3321, 0.1591, 0.6228], ["Pr", 0.3184, 0.9367, 0.8219], ["O", 0.8499, 0.6888, 0.9681], ["Al", 0.0829, 0.8284, 0.7627], ["O", 0.1575, 0.2578, 0.7554], ["O", 0.6707, 0.8342, 0.9639], ["Al", 0.2542, 0.5503, 0.7983], ["Al", 0.9961, 0.831, 0.9497], ["O", 0.5479, 0.3616, 0.6753], ["Pr", 0.042, 0.3584, 0.7311], ["O", 0.9992, 0.9876, 0.9637], ["Al", 0.9449, 0.367, 0.8315], ["Pr", 0.6572, 0.6429, 0.6618], ["Pr", 0.7238, 0.5288, 0.932], ["Al", 0.7215, 0.2349, 0.9422], ["O", 0.4186, 0.2328, 0.7378], ["O", 0.5976, 0.1171, 0.9152], ["O", 0.8159, 0.1691, 0.9632], ["Pr", 0.5566, 0.8526, 0.9252], ["O", 0.8589, 0.2173, 0.855], ["O", 0.7628, 0.6857, 0.8189], ["O", 0.2618, 0.9312, 0.7505], ["O", 0.5074, 0.9864, 0.6215], ["O", 0.5363, 0.7541, 0.7517], ["Pr", 0.3577, 0.0583, 0.93], ["Al", 0.5266, 0.4752, 0.8809], ["Pr", 0.6833, 0.281, 0.8747], ["O", 0.7638, 0.2565, 0.744], ["O", 0.8323, 0.3171, 0.8003], ["Pr", 0.3354, 0.4011, 0.9358], ["O", 0.3277, 0.7607, 0.9003], ["O", 0.0782, 0.7841, 0.7985], ["Pr", 0.0242, 0.1063, 0.7961], ["O", 0.3405, 0.715, 0.8184], ["O", 0.9826, 0.4975, 0.9664], ["O", 0.7726, 0.0322, 0.7818], ["O", 0.8255, 0.38, 0.9175], ["Al", 0.5011, 0.832, 0.6363], ["O", 0.5305, 0.1084, 0.7827], ["Pr", 0.4679, 0.1075, 0.66], ["O", 0.9221, 0.5131, 0.8429], ["O", 0.3532, 0.6783, 0.6208], ["O", 0.5328, 0.5093, 0.9655], ["Pr", 0.7651, 0.8399, 0.7307]]}, "structure_after_r2scan": {"lattice_angstrom": [[9.228, 5.328, 0.0], [-9.228, 5.328, 0.0], [0.0, 0.0, 46.593]], "sites_fractional": [["Si", 0.0065, 0.5029, 0.5883], ["Si", 0.173, 0.8333, 0.5887], ["Si", 0.0025, 0.0026, 0.5899], ["Si", 0.1655, 0.336, 0.5895], ["Si", 0.3361, 0.6668, 0.5856], ["Si", 0.3339, 0.1666, 0.5879], ["Si", 0.498, 0.5, 0.5895], ["Si", 0.6706, 0.8345, 0.5884], ["Si", 0.5024, 0.9997, 0.5862], ["Si", 0.6572, 0.3252, 0.5875], ["Si", 0.8339, 0.6642, 0.5902], ["Si", 0.8331, 0.1725, 0.5894], ["C", 0.1694, 0.6676, 0.574], ["C", 0.3356, 0.0008, 0.5744], ["C", 0.1667, 0.1683, 0.5757], ["C", 0.333, 0.4988, 0.5746], ["C", 0.5042, 0.8337, 0.5738], ["C", 0.4978, 0.3349, 0.5744], ["C", 0.6684, 0.6665, 0.5761], ["C", 0.8354, 0.0032, 0.5763], ["C", 0.6667, 0.1657, 0.5738], ["C", 0.8326, 0.4969, 0.5765], ["C", 0.0017, 0.8332, 0.5767], ["C", 0.0007, 0.3346, 0.575], ["Si", 0.1668, 0.6666, 0.5338], ["Si", 0.3335, 0.0001, 0.534], ["Si", 0.1664, 0.1671, 0.5347], ["Si", 0.333, 0.4989, 0.5342], ["Si", 0.5012, 0.8335, 0.5336], ["Si", 0.4993, 0.3338, 0.5342], ["Si", 0.667, 0.6665, 0.5348], ["Si", 0.8338, 0.0008, 0.5349], ["Si", 0.6669, 0.1665, 0.5338], ["Si", 0.8331, 0.4993, 0.5349], ["Si", 0.0001, 0.8333, 0.5351], ["Si", 0.0001, 0.3334, 0.5344], ["C", 0.1667, 0.5, 0.5207], ["C", 0.3333, 0.8333, 0.5207], ["C", 0.1667, 1.0, 0.5207], ["C", 0.3333, 0.3333, 0.5207], ["C", 0.5, 0.6667, 0.5207], ["C", 0.5, 0.1667, 0.5207], ["C", 0.6667, 0.5, 0.5207], ["C", 0.8333, 0.8333, 0.5207], ["C", 0.6667, 1.0, 0.5207], ["C", 0.8333, 0.3333, 0.5207], ["C", 0.0, 0.6667, 0.5207], ["C", 0.0, 0.1667, 0.5207], ["Si", 0.1667, 0.5, 0.4801], ["Si", 0.3333, 0.8333, 0.4801], ["Si", 0.1667, 1.0, 0.4801], ["Si", 0.3333, 0.3333, 0.4801], ["Si", 0.5, 0.6667, 0.4801], ["Si", 0.5, 0.1667, 0.4801], ["Si", 0.6667, 0.5, 0.4801], ["Si", 0.8333, 0.8333, 0.4801], ["Si", 0.6667, 1.0, 0.4801], ["Si", 0.8333, 0.3333, 0.4801], ["Si", 0.0, 0.6667, 0.4801], ["Si", 0.0, 0.1667, 0.4801], ["C", 0.1667, 0.6667, 0.4665], ["C", 0.3333, 0.0, 0.4665], ["C", 0.1667, 0.1667, 0.4665], ["C", 0.3333, 0.5, 0.4665], ["C", 0.5, 0.8333, 0.4665], ["C", 0.5, 0.3333, 0.4665], ["C", 0.6667, 0.6667, 0.4665], ["C", 0.8333, 0.0, 0.4665], ["C", 0.6667, 0.1667, 0.4665], ["C", 0.8333, 0.5, 0.4665], ["C", 0.0, 0.8333, 0.4665], ["C", 0.0, 0.3333, 0.4665], ["Si", 0.1667, 0.6667, 0.426], ["Si", 0.3333, 0.0, 0.426], ["Si", 0.1667, 0.1667, 0.426], ["Si", 0.3333, 0.5, 0.426], ["Si", 0.5, 0.8333, 0.426], ["Si", 0.5, 0.3333, 0.426], ["Si", 0.6667, 0.6667, 0.426], ["Si", 0.8333, 0.0, 0.426], ["Si", 0.6667, 0.1667, 0.426], ["Si", 0.8333, 0.5, 0.426], ["Si", 0.0, 0.8333, 0.426], ["Si", 0.0, 0.3333, 0.426], ["C", 1.0, 0.5, 0.4126], ["C", 0.1667, 0.8333, 0.4126], ["C", 0.0, 0.0, 0.4126], ["C", 0.1667, 0.3333, 0.4126], ["C", 0.3333, 0.6667, 0.4126], ["C", 0.3333, 0.1667, 0.4126], ["C", 0.5, 0.5, 0.4126], ["C", 0.6667, 0.8333, 0.4126], ["C", 0.5, 1.0, 0.4126], ["C", 0.6667, 0.3333, 0.4126], ["C", 0.8333, 0.6667, 0.4126], ["C", 0.8333, 0.1667, 0.4126], ["Si", 1.0, 0.5, 0.372], ["Si", 0.1667, 0.8333, 0.372], ["Si", 0.0, 0.0, 0.372], ["Si", 0.1667, 0.3333, 0.372], ["Si", 0.3333, 0.6667, 0.372], ["Si", 0.3333, 0.1667, 0.372], ["Si", 0.5, 0.5, 0.372], ["Si", 0.6667, 0.8333, 0.372], ["Si", 0.5, 1.0, 0.372], ["Si", 0.6667, 0.3333, 0.372], ["Si", 0.8333, 0.6667, 0.372], ["Si", 0.8333, 0.1667, 0.372], ["C", 0.1667, 0.6667, 0.3585], ["C", 0.3333, 0.0, 0.3585], ["C", 0.1667, 0.1667, 0.3585], ["C", 0.3333, 0.5, 0.3585], ["C", 0.5, 0.8333, 0.3585], ["C", 0.5, 0.3333, 0.3585], ["C", 0.6667, 0.6667, 0.3585], ["C", 0.8333, 0.0, 0.3585], ["C", 0.6667, 0.1667, 0.3585], ["C", 0.8333, 0.5, 0.3585], ["C", 0.0, 0.8333, 0.3585], ["C", 0.0, 0.3333, 0.3585], ["H", 0.1667, 0.6667, 0.3355], ["H", 0.3333, 0.0, 0.3355], ["H", 0.1667, 0.1667, 0.3355], ["H", 0.3333, 0.5, 0.3355], ["H", 0.5, 0.8333, 0.3355], ["H", 0.5, 0.3333, 0.3355], ["H", 0.6667, 0.6667, 0.3355], ["H", 0.8333, 0.0, 0.3355], ["H", 0.6667, 0.1667, 0.3355], ["H", 0.8333, 0.5, 0.3355], ["H", 0.0, 0.8333, 0.3355], ["H", 0.0, 0.3333, 0.3355], ["Si", 0.9924, 0.4992, 0.9997], ["Si", 0.1671, 0.8341, 0.9996], ["Si", 0.9985, 0.9985, 0.999], ["Si", 0.1605, 0.3309, 0.9996], ["Si", 0.3329, 0.6644, 0.9973], ["Si", 0.3329, 0.1703, 0.0], ["Si", 0.5079, 0.5012, 0.9996], ["Si", 0.6649, 0.8322, 0.9982], ["Si", 0.5002, 0.0004, 0.9997], ["Si", 0.662, 0.3277, 0.0017], ["Si", 0.8318, 0.6682, 0.0024], ["Si", 0.8297, 0.1638, 0.9999], ["C", 0.166, 0.666, 0.012], ["C", 0.3327, 0.0009, 0.0125], ["C", 0.1636, 0.1655, 0.0129], ["C", 0.334, 0.4983, 0.0115], ["C", 0.4975, 0.8317, 0.0121], ["C", 0.4991, 0.3326, 0.0143], ["C", 0.6665, 0.6691, 0.014], ["C", 0.8329, 0.9989, 0.0124], ["C", 0.6655, 0.1638, 0.0143], ["C", 0.8278, 0.4985, 0.0141], ["C", 0.0019, 0.8347, 0.0137], ["C", 0.9958, 0.333, 0.013], ["Si", 0.167, 0.6667, 0.0533], ["Si", 0.3332, 0.9999, 0.0537], ["Si", 0.1658, 0.1662, 0.0537], ["Si", 0.3337, 0.4999, 0.0531], ["Si", 0.4994, 0.8327, 0.0532], ["Si", 0.4997, 0.3333, 0.0543], ["Si", 0.6661, 0.6671, 0.0541], ["Si", 0.8333, 0.9996, 0.0535], ["Si", 0.6666, 0.1658, 0.0544], ["Si", 0.8321, 0.4994, 0.0543], ["Si", 0.0008, 0.8341, 0.0542], ["Si", 0.999, 0.3331, 0.0537], ["C", 0.1667, 0.5, 0.0674], ["C", 0.3333, 0.8333, 0.0674], ["C", 0.1667, 1.0, 0.0674], ["C", 0.3333, 0.3333, 0.0674], ["C", 0.5, 0.6667, 0.0674], ["C", 0.5, 0.1667, 0.0674], ["C", 0.6667, 0.5, 0.0674], ["C", 0.8333, 0.8333, 0.0674], ["C", 0.6667, 1.0, 0.0674], ["C", 0.8333, 0.3333, 0.0674], ["C", 0.0, 0.6667, 0.0674], ["C", 0.0, 0.1667, 0.0674], ["Si", 0.1667, 0.5, 0.1081], ["Si", 0.3333, 0.8333, 0.1081], ["Si", 0.1667, 1.0, 0.1081], ["Si", 0.3333, 0.3333, 0.1081], ["Si", 0.5, 0.6667, 0.1081], ["Si", 0.5, 0.1667, 0.1081], ["Si", 0.6667, 0.5, 0.1081], ["Si", 0.8333, 0.8333, 0.1081], ["Si", 0.6667, 1.0, 0.1081], ["Si", 0.8333, 0.3333, 0.1081], ["Si", 0.0, 0.6667, 0.1081], ["Si", 0.0, 0.1667, 0.1081], ["C", 0.1667, 0.6667, 0.1216], ["C", 0.3333, 0.0, 0.1216], ["C", 0.1667, 0.1667, 0.1216], ["C", 0.3333, 0.5, 0.1216], ["C", 0.5, 0.8333, 0.1216], ["C", 0.5, 0.3333, 0.1216], ["C", 0.6667, 0.6667, 0.1216], ["C", 0.8333, 0.0, 0.1216], ["C", 0.6667, 0.1667, 0.1216], ["C", 0.8333, 0.5, 0.1216], ["C", 0.0, 0.8333, 0.1216], ["C", 0.0, 0.3333, 0.1216], ["Si", 0.1667, 0.6667, 0.1621], ["Si", 0.3333, 0.0, 0.1621], ["Si", 0.1667, 0.1667, 0.1621], ["Si", 0.3333, 0.5, 0.1621], ["Si", 0.5, 0.8333, 0.1621], ["Si", 0.5, 0.3333, 0.1621], ["Si", 0.6667, 0.6667, 0.1621], ["Si", 0.8333, 0.0, 0.1621], ["Si", 0.6667, 0.1667, 0.1621], ["Si", 0.8333, 0.5, 0.1621], ["Si", 0.0, 0.8333, 0.1621], ["Si", 0.0, 0.3333, 0.1621], ["C", 1.0, 0.5, 0.1755], ["C", 0.1667, 0.8333, 0.1755], ["C", 0.0, 0.0, 0.1755], ["C", 0.1667, 0.3333, 0.1755], ["C", 0.3333, 0.6667, 0.1755], ["C", 0.3333, 0.1667, 0.1755], ["C", 0.5, 0.5, 0.1755], ["C", 0.6667, 0.8333, 0.1755], ["C", 0.5, 1.0, 0.1755], ["C", 0.6667, 0.3333, 0.1755], ["C", 0.8333, 0.6667, 0.1755], ["C", 0.8333, 0.1667, 0.1755], ["Si", 1.0, 0.5, 0.2162], ["Si", 0.1667, 0.8333, 0.2162], ["Si", 0.0, 0.0, 0.2162], ["Si", 0.1667, 0.3333, 0.2162], ["Si", 0.3333, 0.6667, 0.2162], ["Si", 0.3333, 0.1667, 0.2162], ["Si", 0.5, 0.5, 0.2162], ["Si", 0.6667, 0.8333, 0.2162], ["Si", 0.5, 1.0, 0.2162], ["Si", 0.6667, 0.3333, 0.2162], ["Si", 0.8333, 0.6667, 0.2162], ["Si", 0.8333, 0.1667, 0.2162], ["C", 0.1667, 0.6667, 0.2297], ["C", 0.3333, 0.0, 0.2297], ["C", 0.1667, 0.1667, 0.2297], ["C", 0.3333, 0.5, 0.2297], ["C", 0.5, 0.8333, 0.2297], ["C", 0.5, 0.3333, 0.2297], ["C", 0.6667, 0.6667, 0.2297], ["C", 0.8333, 0.0, 0.2297], ["C", 0.6667, 0.1667, 0.2297], ["C", 0.8333, 0.5, 0.2297], ["C", 0.0, 0.8333, 0.2297], ["C", 0.0, 0.3333, 0.2297], ["H", 0.1667, 0.6667, 0.2527], ["H", 0.3333, 0.0, 0.2527], ["H", 0.1667, 0.1667, 0.2527], ["H", 0.3333, 0.5, 0.2527], ["H", 0.5, 0.8333, 0.2527], ["H", 0.5, 0.3333, 0.2527], ["H", 0.6667, 0.6667, 0.2527], ["H", 0.8333, 0.0, 0.2527], ["H", 0.6667, 0.1667, 0.2527], ["H", 0.8333, 0.5, 0.2527], ["H", 0.0, 0.8333, 0.2527], ["H", 0.0, 0.3333, 0.2527], ["O", 0.8281, 0.0813, 0.7116], ["Pr", 0.9264, 0.7174, 0.861], ["O", 0.8296, 0.1894, 0.6243], ["Pr", 0.8192, 0.418, 0.6502], ["O", 0.4614, 0.8055, 0.6727], ["Pr", 0.9021, 0.094, 0.6608], ["O", 0.2477, 0.1217, 0.8074], ["O", 0.9754, 0.6521, 0.7414], ["O", 0.3365, 0.1832, 0.965], ["O", 0.1782, 0.1351, 0.9116], ["O", 0.4052, 0.3958, 0.8539], ["O", 0.8523, 0.8718, 0.6807], ["Pr", 0.3599, 0.7649, 0.7243], ["O", 0.971, 0.7329, 0.9159], ["O", 0.1885, 0.8297, 0.6234], ["O", 0.1597, 0.8412, 0.9627], ["Pr", 0.4238, 0.4967, 0.7462], ["Pr", 0.3073, 0.3054, 0.6558], ["O", 0.4889, 0.3099, 0.9073], ["O", 0.1097, 0.2311, 0.69], ["O", 0.3287, 0.6594, 0.9617], ["Pr", 0.6675, 0.4156, 0.7195], ["O", 0.1077, 0.3878, 0.816], ["O", 0.1601, 0.4169, 0.9045], ["O", 0.0026, 0.0058, 0.6255], ["Pr", 0.0475, 0.8513, 0.6559], ["O", 0.6272, 0.6116, 0.7137], ["O", 0.2212, 0.5591, 0.7607], ["Al", 0.8191, 0.0306, 0.86], ["O", 0.7152, 0.5005, 0.8791], ["O", 0.4618, 0.1565, 0.8463], ["O", 0.2477, 0.0662, 0.6769], ["O", 0.6287, 0.297, 0.6219], ["Pr", 0.3126, 0.5689, 0.8677], ["Pr", 0.2075, 0.5869, 0.6603], ["Al", 0.4411, 0.0775, 0.7499], ["O", 0.5112, 0.0183, 0.9643], ["O", 0.1431, 0.3207, 0.9646], ["O", 0.8327, 0.6562, 0.626], ["Pr", 0.1835, 0.1009, 0.722], ["O", 0.2908, 0.5294, 0.7041], ["Al", 0.9993, 0.6252, 0.7048], ["Pr", 0.9799, 0.1717, 0.9267], ["O", 0.5021, 0.5849, 0.899], ["O", 0.9743, 0.0327, 0.8444], ["O", 0.0247, 0.5151, 0.6236], ["O", 0.1736, 0.8984, 0.8597], ["Pr", 0.6098, 0.7711, 0.8062], ["O", 0.4051, 0.5066, 0.7963], ["Pr", 0.8551, 0.5576, 0.793], ["Pr", 0.4716, 0.3223, 0.8092], ["Pr", 0.2178, 0.1318, 0.863], ["O", 0.6958, 0.2245, 0.6845], ["O", 0.8, 0.993, 0.8975], ["Pr", 0.1388, 0.6004, 0.9301], ["O", 0.5243, 0.0188, 0.7245], ["O", 0.4907, 0.5007, 0.6247], ["O", 0.6508, 0.9104, 0.8446], ["Al", 0.7046, 0.1384, 0.7155], ["O", 0.1662, 0.7513, 0.6906], ["O", 0.1639, 0.3458, 0.6249], ["O", 0.8574, 0.6105, 0.6836], ["O", 0.6554, 0.3084, 0.9664], ["Al", 0.721, 0.1657, 0.7795], ["O", 0.9986, 0.9266, 0.7541], ["O", 0.6317, 0.4647, 0.7684], ["O", 0.6611, 0.8342, 0.625], ["O", 0.989, 0.4633, 0.6922], ["O", 0.3337, 0.1612, 0.6229], ["Pr", 0.3139, 0.9211, 0.8215], ["O", 0.8445, 0.6836, 0.9672], ["Al", 0.084, 0.8212, 0.7607], ["O", 0.1736, 0.2619, 0.7544], ["O", 0.6636, 0.8306, 0.9636], ["Al", 0.2547, 0.5388, 0.7974], ["Al", 0.9912, 0.8235, 0.949], ["O", 0.5426, 0.3746, 0.675], ["Pr", 0.0551, 0.3538, 0.7276], ["O", 0.9967, 0.9832, 0.9628], ["Al", 0.9422, 0.3628, 0.8307], ["Pr", 0.6591, 0.6409, 0.6621], ["Pr", 0.7412, 0.4983, 0.9336], ["Al", 0.6781, 0.1782, 0.9456], ["O", 0.4286, 0.2243, 0.7359], ["O", 0.567, 0.073, 0.9138], ["O", 0.814, 0.1555, 0.9642], ["Pr", 0.565, 0.8374, 0.9216], ["O", 0.8619, 0.2175, 0.8553], ["O", 0.7632, 0.675, 0.8202], ["O", 0.2633, 0.9242, 0.7483], ["O", 0.5069, 0.9857, 0.6219], ["O", 0.5431, 0.7542, 0.7532], ["Pr", 0.3414, 0.0443, 0.9297], ["Al", 0.5335, 0.4538, 0.8818], ["Pr", 0.6702, 0.2424, 0.8765], ["O", 0.7716, 0.2621, 0.7449], ["O", 0.81, 0.3144, 0.803], ["Pr", 0.3416, 0.3839, 0.9352], ["O", 0.3344, 0.7424, 0.8987], ["O", 0.082, 0.7776, 0.7964], ["Pr", 0.035, 0.116, 0.795], ["O", 0.3389, 0.6975, 0.8197], ["O", 0.9735, 0.5025, 0.9653], ["O", 0.783, 0.0383, 0.7814], ["O", 0.8019, 0.3198, 0.9197], ["Al", 0.5031, 0.8326, 0.6365], ["O", 0.5279, 0.0999, 0.783], ["Pr", 0.4709, 0.1148, 0.6583], ["O", 0.9505, 0.5263, 0.8413], ["O", 0.3557, 0.6805, 0.6209], ["O", 0.5353, 0.5014, 0.9649], ["Pr", 0.7706, 0.853, 0.7297]]}, "definitions": "The barrier for holes is the channel's valence edge less the insulator's, and that for electrons is the insulator's conduction edge less the channel's. By our own rule, the glass's valence edge passes over one filled level for every 20 anions, which in oxides usually puts it 0.2 to 0.7 eV under the highest, and with nitrogen can put it further. Its conduction edge passes over up to as many empty levels that are spread over fewer than ten atoms.", "run_times": ["r²SCAN and HSE06 on the channel's crystal in our DFT code (8 atoms): 8 s on 16 vCPUs (Intel Xeon).", "melt, quench and vibrations of the glass with PET-MAD, 6 runs (100 atoms): 1,704 to 2,248 s each on 4 vCPUs (AMD EPYC).", "r²SCAN relaxation of the glass in our DFT code, 6 runs (100 atoms): 174 to 504 s each on 16 vCPUs (AMD EPYC).", "levels of the glass in our DFT code, once with HSE06 and twice with dielectric-dependent PBE0, 6 runs (100 atoms): 369 to 970 s each on 16 vCPUs (AMD EPYC, Intel Xeon).", "melt and quench of the insulator on the channel with PET-MAD, 10 runs (280 atoms): 522 to 3,411 s each on 16 vCPUs (AMD EPYC, Intel Xeon).", "r²SCAN relaxation of the stack in our DFT code, 10 runs (376 atoms): 216 to 668 s each on 16 vCPUs (AMD EPYC, Intel Xeon)."]}